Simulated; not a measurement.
{"formula": "Tl3TeO3F3", "space_group": "R3m", "property": "relaxed structure and formation energy", "method": {"name": "r²SCAN", "program": "our DFT code", "known_error": "On oxides and halides in our tests, it missed measured formation enthalpies by 0.07 eV per atom and volumes by 1% on average. Its competing phases and elements may have used any of our builds. Put on one zero, their energies agreed within 0.13 meV per atom in nine of ten, but about one magnetic run in fifty ended in another state."}, "notes": ["The values with spin–orbit coupling rest on a further run, with no atom moved. All the others leave it out. In our tests on six compounds, our DFT code and VASP differed by 0.01 eV per atom on average in the coupling's effect on the formation energy.", "The hull is built from a list of measured and predicted phases of these elements, in the same method. Most of those were relaxed by a learned potential and then loosely by DFT, which in a few left the potential's cell as it was.", "Without spin–orbit coupling, which lowers free atoms of Tl, Pb, Bi and Po, the cohesive energy is too high.", "A label such as Tl1 counts that element's sites, in the structure's order.", "Our list of phases has no other structure of this formula, so none was compared.", "The gap in r²SCAN is typically 20 to 30% too narrow, by our tests."], "structure": {"cell": {"a": 6.131, "c": 17.863}, "sites": [["Tl", "3a", 0, 0, 0], ["Tl", "3a", 0, 0, 0.2087], ["Tl", "3a", 0, 0, 0.4602], ["Te", "3a", 0, 0, 0.7297], ["O", "9b", 0.1566, 0.8434, 0.7752], ["F", "9b", 0.1955, 0.8045, 0.3218]], "relaxed_in": "r²SCAN", "before_relaxation": {"source": "a calculated one, made by putting other elements into a structure from the Materials Project or the Crystallography Open Database and relaxing it with the learned potential PET-OMat", "space_group": "R3", "cell": {"a": 6.431, "c": 16.718}, "sites": [["Tl", "3a", 0, 0, 0], ["Tl", "3a", 0, 0, 0.2148], ["Tl", "3a", 0, 0, 0.4803], ["Te", "3a", 0, 0, 0.7348], ["O", "9b", 0.0374, 0.458, 0.4497], ["F", "9b", 0.1525, 0.7458, 0.318]]}}, "values": {"formation_energy_eV_per_atom": -1.494, "energy_above_hull_meV_per_atom": 31, "cohesive_energy_eV_per_atom": 3.46, "band_gap_eV": 3.2, "gap_is_direct": false, "least_direct_gap_eV": 3.3, "density_g_per_cm3": 7.25, "volume_Å3_per_atom": 19.38, "magnetic_order": "none", "formation_energy_with_spin_orbit_eV_per_atom": -1.431, "band_gap_with_spin_orbit_eV": 3.14, "least_direct_gap_with_spin_orbit_eV": 3.25, "dimensions_of_bonding": 3, "is_polar": true, "nearest_neighbours_Å": {"Te–O": 1.85, "Te–F": 1.98, "Tl–O": 2.59}, "neighbours": {"Tl1": "3 O at 2.70 Å [distorted TlO₃ trigonal pyramid]", "Tl2": "3 O at 2.59 Å and 3 F at 2.90 Å", "Tl3": "6 O at 3.08 Å", "Te": "3 O at 1.85 Å and 3 F at 1.98 Å", "O": "1 Te at 1.85 Å and 4 Tl (1 at 2.59, 1 at 2.70 and 2 at 3.08 Å)", "F": "1 Te at 1.98 Å and 1 Tl at 2.90 Å (Te–F–Tl 178°)"}, "shortest_distances_of_other_pairs_Å": {"Tl–Tl": 3.73}, "lowest_mixture_of_other_formulas": [{"formula": "TlF", "space_group": "Pbcm", "share_of_atoms": 0.4, "formation_energy_eV_per_atom": -1.882, "structure_is_from": "the Materials Project"}, {"formula": "TlTe2O6", "space_group": "C2/m", "share_of_atoms": 0.2, "formation_energy_eV_per_atom": -1.019, "structure_is_by_analogy": true}, {"formula": "Tl2TeO6", "space_group": "P321", "share_of_atoms": 0.2, "formation_energy_eV_per_atom": -0.948, "structure_is_from": "the Materials Project"}, {"formula": "TlTeOF3", "space_group": "P4_2/n", "share_of_atoms": 0.2, "formation_energy_eV_per_atom": -1.891, "structure_is_by_analogy": true}], "energy_above_that_mixture_meV_per_atom": 31}, "notes_on_the_results": {"notes": ["DFT reaches this structure both by itself and after a learned potential has taken the relaxation's first steps. No distortion of lower symmetry was looked for, except any that an order of spins or orbitals brings, so the crystal may be unstable against one.", "The crystal's relaxation began in space group R3 with 10 atoms in the primitive cell, and ended within 0.03 Å of the higher symmetry of space group R3m.", "Through its 3 O, Tl1 shares a face with 1 Tl, edges with 3 Tl, and corners with 3 Te. Through its 3 O and 3 F, Tl2 shares a face with 1 Tl, edges with 3 Tl, and corners with 6 Te. Through its 6 O, Tl3 shares edges with 6 Tl and 3 Te, and corners with 6 Tl (Tl–O–Tl 167°). Through its 3 O and 3 F, Te shares edges with 3 Tl, and corners with 9 Tl.", "The formation energy is relative to hcp Tl, trigonal Te, O₂ molecules and F₂ molecules.", "No moments survive from a start with parallel spins.", "The band gap is indirect, from a point near k = (0.13, 0.5, 0.6) to the zone-boundary point k = (0, 0, 1.5). The least direct gap lies at the zone-boundary point k = (0, 0, 1.5). Here k is in the reciprocal axes of the conventional cell."]}, "run_times": {"relaxation_and_ground_state": ["The learned potential PET-MAD, first guess at the structure, which DFT may not use (10 atoms): 17 s on 4 vCPUs (AMD EPYC).", "Our DFT code, r²SCAN single point, 3 runs (10 atoms): from 6 s (50 k-points) to 25 s (4×4×4 k-mesh, spin-polarised) on 4 vCPUs, summing to 54 s.", "Our DFT code, r²SCAN relaxation, 3 runs (10 atoms): from 15 s (4×4×4 k-mesh, 10 steps) to 33 s (50 k-points, 7 steps) on 4 vCPUs, summing to 67 s.", "Our DFT code, r²SCAN relaxation (10 atoms, 6×6×6 k-mesh, 2 steps): 9 s on 16 vCPUs (Intel Xeon).", "Our DFT code, r²SCAN single point with band energies, 2 runs (10 atoms, 4×4×4 k-mesh): 19 s (bands at 51 k-points) and 22 s (bands at 45 k-points) on 4 vCPUs (Intel Xeon).", "Our DFT code, r²SCAN+SOC single point with band energies (10 atoms, 50 k-points, bands at 9 k-points): 14 s on 4 vCPUs (AMD EPYC).", "Together these used 15 vCPU-minutes."]}}